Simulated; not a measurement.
{"formula": "Cs3K2IrO6", "space_group": "C2/m", "property": "Mössbauer parameters", "of": {"nucleus": "193Ir"}, "method": {"name": "r²SCAN", "program": "dft", "known_error": "These runs use the DFT code's usual PAW data, as the ground state did."}, "notes": ["The hyperfine field rests on the calculated magnetic order, leaves out its orbital and dipolar parts, which can be as large, and isn't given as a value. It has hardly been tested at this nucleus, and may be several times off.", "Spin–orbit coupling is left out, which can move the gradients at and beside Ir. In our tests it moved some heavy elements' by next to nothing, and Bi's in Bi₂Se₃ by over half.", "The gradients are those of the magnetic state, whose order, uneven filling of the orbitals or slight distortion can give a site a gradient or an asymmetry that the structure's symmetry forbids.", "The gradient at Ir depends on how its open d shell is filled, which spin–orbit coupling, left out here, can change. In our tests on four salts of Fe with nearly degenerate d orbitals, the splittings were mostly 1.6 to 3 times too large.", "The remaining notes are on the crystal's structure and ground state.", "Without a U, r²SCAN can turn an insulating oxide or halide with moments into a metal.", "The magnetic orders were compared without spin–orbit coupling, which is strong on Ir, and can change which is lowest.", "r²SCAN can give a metal moments that are too large, or that the real one lacks, and can choose the wrong order."], "caution": "The crystal's structure or ground state is in some doubt; see the notes after the results.", "structure": {"cell": {"a": 6.543, "b": 11.291, "c": 6.698, "beta": 109.01}, "sites": [["Cs", "2a", 0, 0, 0], ["Cs", "4g", 0, 0.3295, 0], ["K", "4h", 0, 0.1662, 0.5], ["Ir", "2d", 0, 0.5, 0.5], ["O", "4i", 0.3188, 0, 0.6804], ["O", "8j", 0.1803, 0.3798, 0.6715]], "relaxed_in": "r²SCAN", "starting_structure": "a calculated one from the Alexandria database"}, "values": {"sites": {"Ir": {"isomer_shift_mm_per_s": 1.37, "quadrupole_splitting_mm_per_s": -1.72, "Vzz_1e21_V_per_m2": -10.8, "asymmetry": 0.46, "Vzz_axis": "towards a neighbouring O", "contact_hyperfine_field_T": null}}}, "ground_state": {"method": "r²SCAN", "program": "dft", "energy_above_hull_meV_per_atom": 18, "magnetic_order": "ferromagnetic", "kind_of_order_is_decided_in_this_method": false}, "notes_on_the_results": {"notes": ["The parameters are for atoms at rest. Velocities are for the γ ray of 73 keV. The splitting has the sign of eQVzz, for the ground level's tabulated quadrupole moment Q of +751 mb (Stone, IAEA, INDC(NDS)-0833, 2021).", "At Ir the calculation gives a contact hyperfine field of −62.4 T, counted as positive along the crystal's net spin moment.", "By Löwdin's projections in the DFT code, Ir's d orbitals hold 6.47 electrons, and dxy + dx²−y² − (dxz + dyz)/2 − dz² is −0.17, with z along the axis of Vzz. These counts move charge from anions to cations, so they compare only between sites with like neighbours, and to about 0.03 electron. A positive imbalance makes Vzz more positive, but uneven p orbitals, which aren't counted, often outweigh it.", "The isomer shift is against Ir metal, from the density at the nucleus by a straight line that is fitted to the measured shifts of 7 sites. So few sites make the known error itself unsure, and five of them are complex ions, which we calculated in salts of our own choice.", "The remaining notes are on the crystal's structure and ground state.", "The magnetic order is undecided, since the lowest states are too close to rank with confidence."]}, "run_times": {"this_property": ["r²SCAN single point with electric field gradients (12 atoms, 768 k-points, spin-polarised): 58 s on 16 vCPUs (Intel Xeon).", "r²SCAN single point with electric field gradients on a coarser k-mesh as a check (12 atoms, 448 k-points, spin-polarised): 88 s on 16 vCPUs (Intel Xeon).", "r²SCAN single point (12 atoms, 8×8×8 k-mesh, spin-polarised): 1.8 min on 16 vCPUs (Intel Xeon).", "Together these used 68 vCPU-minutes."]}}